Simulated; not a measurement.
{"what": "the O 1s and Hf 4f XPS lines at a defect", "defect": "interstitial O", "place": "3.4 Å into the amorphous HfO₂ from interface 2, amorphous HfO₂ over amorphous SiO₂", "stack": "amorphous HfO₂ on amorphous SiO₂", "series": ["XPS lines: interstitial O in a stack of amorphous HfO₂ on amorphous SiO₂, by its depth at interface 2, amorphous HfO₂ over amorphous SiO₂"], "model": "The clean cell has 225 atoms and is 11.0 × 11.0 Å in the plane. It repeats 12 Å of amorphous HfO₂ and 12 Å of amorphous SiO₂, with no vacuum. The periodic stack has 12 Å of amorphous HfO₂ and 12 Å of amorphous SiO₂, with two abrupt interfaces and no hydrogen. Both glasses were melted and quenched together, with walls to keep their cations from mixing, on the learned potential NEP89, and then annealed on the learned potential PET-MAD, while a restraint kept the layers from polarising along the normal. This one was chosen from 12 that r²SCAN relaxed, by their energies, gaps, built-in fields and odd coordinations. r²SCAN aged it by keeping whichever of 441 local disturbances lowered it, and relaxed its atoms and its period at a fixed area. It is one model of many possible local structures.", "method": "XPS binding energies by ΔSCF in VASP 6.6.1, with plane waves to 420 eV and PAW potentials, in the screened hybrid HSE06, the meta-GGA r²SCAN and the GGA PBEsol, each self-consistent. A binding energy is the total energy with one core electron taken from one atom, less the ground state's, with the atoms held. The valence electrons relax about the hole. The hole is spherical and has no spin, and the other core electrons are frozen, so there are no multiplets, spin–orbit splittings, satellites or widths. The structures were relaxed beforehand in our DFT code's HSE06. The runs have the one k-point (¼, ¼, ¼). The electron leaves the cell, and the hole's periodic images are removed by this study's own solution of Komsa and Pasquarello's model, with the layers' calculated optical permittivities. That leaves a lone hole at its nearest interface, with the thick layer on each side going on for ever, and with any layer of under 8.5 Å between them as it is. No layer has free carriers. The defect has the lowest form that a search found near its site, from starts that were built by rule or proposed by learned potentials. It's named as it was built, and its bonds show what it became. Only a few of the added and near atoms have a hole. Most near ones were picked for a bond to an added atom or for the largest change of their potential in our DFT code, so they aren't typical. Each charge has the spin that a search for lower electronic states found in our DFT code, and keeps it with the hole. Of the charges that stayed at the defect, those given are up to three that HSE06 has lowest as the Fermi level crosses the gap of amorphous HfO₂, with the one at its top, and the neutral one of a bare O vacancy. None under −4 was tried, and those over +4 only for some impurities and added protons. The defect's own images are removed by that model too, with static permittivities, and its cell is lined up with the clean stack at the far atoms. The PAW files are Hf_sv_GW, O and Si_GW. VASP's warning from BRMIX comes once, as a charged cell's run starts from neutral atoms' densities, and is harmless there. Where mixing didn't settle, a run went on by direct minimisation, and any error from FEXCP is that first try's.", "known_errors": "Against measurements, this study's HSE06 values (r²SCAN's at metals) were off on average by 0.32 eV (28.4%) in 55 shifts of atoms at interfaces or defects (with the right sign in 50 of the 51 of 0.3 eV or more), 0.33 eV (12.1%) in 16 shifts between layers (with the right sign in 16 of the 16 of 0.3 eV or more) and 0.42 eV (42% of a typical shift of 1 eV) in 38 lines counted from another element's or from a metal's Fermi level. Our marks are 25% with nine right signs in ten for each of the first two groups, and 0.5 eV for the third. By those, the first misses. Without GeO₂'s values, whose miss led us to change Ge's PAW file, the first group was 0.29 eV (26.6%) off, and the first misses. 49 more measured values have no calculated one. A measured peak's assignment to a bonding is itself often inferred, and some were measured on another shell, as Ga's and Ge's 3d. Of the shifts in the first two groups, O's 12 were 0.50 eV (32.1%) off. As a test of the frozen core, HSE06's shifts between gas molecules were set against all-electron ΔSCF in PySCF: O 1s was, on average over 15 shifts, 0.02 eV (1%) off; Hf 4f was, on average over 3 shifts, 0.29 eV (21%) too large. In r²SCAN, a cell of twice the area moved six shifts in three clean stacks by up to 0.04 eV (4% of a shift of 1 eV), and a 4 × 4 mesh of k-points by up to 0.01. A shift between two layers includes this model's interface dipole. Its error can only be judged from the band offsets, which have the functional's own error too. In our DFT code's HSE06 its barrier for holes from amorphous HfO₂ into amorphous SiO₂, as a mean over its interfaces, is 0.37 eV (36%) under the median of 2 laboratories' measurements. Over this study's defects the size checks average 0.02, 0.03 and 0.07 eV at charges 0, ±1 and ±2 (about 9, 3 and 6% of the initial-state changes), though far-reaching forms have none. At ±3 and ±4, where few have one, the correction for the defect's images averages 0.4 eV (25%). No higher charge has one, so those are the least sure. ", "notes": ["With the defect in charge +2, 9 bonds beyond the defect's own atoms have formed or broken, so the changes include a rearrangement of the stack.", "With the defect in charge −2, the added atom has pushed one of the stack's own over 2 Å away; O89 lies 2.2 Å from its own site in the clean stack; 9 bonds beyond the defect's own atoms have formed or broken, so the changes include a rearrangement of the stack.", "A hole and its periodic images can pull an empty level under the filled ones, and the lowest state then has electrons in that level, which sudden photoemission need not put there. Where that happened or was likely, or the run didn't settle, the value is instead that of the state which direct minimisation reaches from the ground state's orbitals, with no empty bands, of which VASP warns. That is so in r²SCAN for O226 in charge +2.", "No value is given where the hole pulls an empty level under the filled ones, and draws electrons into it, which sudden photoemission need not do. That is so in PBEsol for O226 in charge +2."], "conventions": "A shift is positive where the binding energy is higher, and counts from a layer's mean line in the clean stack: O 1s and Hf 4f from that of the amorphous HfO₂. A mean line is that of the layer's regular inner atoms, with their mean initial state and the mean screening of up to three of them. A shift's initial-state part is that of the core's Kohn–Sham level in the ground state, and its final-state part is the rest, which comes from how the hole is screened. Each binding energy is calculated as a difference from the same line in a gas, and put on an absolute scale by the measured O 1s at 539.9 eV in H₂O (as given in Huang, J. Chem. Theory Comput., 20, 7990, 2024). A shift uses no measured value. The valence edge of amorphous HfO₂ is its bulk's, at the layer's middle in the clean stack, in each functional's own bands, and a crystal's includes spin–orbit coupling. Its distance from this cell's last filled level is our DFT code's, with r²SCAN's for PBEsol. A measurement from the Fermi level is higher by that level's height over the edge. An IAO charge is an atom's charge in our DFT code's intrinsic atomic orbitals, in HSE06, without the hole. Atoms keep their numbers in the clean stack. A depth counts from the plane that divides two layers, which an interface's own atoms can lie on either side of. Interface 1 is amorphous HfO₂ under amorphous SiO₂. Interface 2 is amorphous HfO₂ over amorphous SiO₂. Added atoms follow the last. A change is an atom's binding energy with the defect, less its own in the clean stack. Places in Å count from the defect's centre, with z across the layers. In the model of the images the defect is three Gaussian charges of either sign, at that centre and 4 Å above and below it, which add up to its own and are fitted to the far atoms' levels. A size check is what a cell of twice the area, relaxed again, would add to a line's initial-state part, going by the potential at that atom in our DFT code's HSE06. The values don't include it.", "mean_lines_of_the_clean_stack": [{"line": "Hf 4f", "layer": "amorphous HfO₂", "inner_atoms": 22, "of_which_a_hole_counts_in_the_mean": 3, "shift_eV": "the zero", "Hf 4f binding energy from the valence edge of amorphous HfO₂, less that of gaseous HfF₄ from the vacuum, eV": {"HSE06": -11.5, "r²SCAN": -10.71, "PBEsol": -10.43}, "standard_deviation_of_their_initial_state_shifts_in_PBEsol_eV": 0.26, "slope_of_the_layer's_initial_state_shifts_along_z_in_PBEsol_eV_per_nm": -0.24, "part of the line that is screening by the other layers, in the continuum model, eV": 0.05}, {"line": "O 1s", "layer": "amorphous HfO₂", "inner_atoms": 38, "of_which_a_hole_counts_in_the_mean": 3, "shift_eV": "the zero", "O 1s binding energy from the valence edge of amorphous HfO₂, eV": {"HSE06": 527.54, "r²SCAN": 528.27, "PBEsol": 528.68}, "standard_deviation_of_their_initial_state_shifts_in_PBEsol_eV": 0.28, "slope_of_the_layer's_initial_state_shifts_along_z_in_PBEsol_eV_per_nm": -0.24, "part of the line that is screening by the other layers, in the continuum model, eV": 0.06}, {"line": "O 1s", "layer": "amorphous SiO₂", "inner_atoms": 34, "of_which_a_hole_counts_in_the_mean": 3, "shift_eV": {"HSE06": 1.75, "r²SCAN": 1.81, "PBEsol": 1.71}, "O 1s binding energy from the valence edge of amorphous HfO₂, eV": {"HSE06": 529.28, "r²SCAN": 530.08, "PBEsol": 530.39}, "standard_deviation_of_their_initial_state_shifts_in_PBEsol_eV": 0.18, "slope_of_the_layer's_initial_state_shifts_along_z_in_PBEsol_eV_per_nm": -0.17, "part of the line that is screening by the other layers, in the continuum model, eV": -0.1}], "the_same_atoms_in_the_clean_stack": [{"atom": "O89", "place": "2.9 Å into the amorphous HfO₂ from interface 2", "bonds_angstrom": {"Hf26": 1.992, "Hf31": 2.361, "Hf2": 2.382, "Hf28": 2.49}, "iao_charge": -0.8, "O 1s shift, eV": {"HSE06": -0.52, "r²SCAN": -0.49, "PBEsol": -0.46}, "parts_of_PBEsol's_shift_eV": {"initial_state": -0.26, "final_state": -0.2}}, {"atom": "Hf31", "place": "2.1 Å into the amorphous HfO₂ from interface 2", "bonds_angstrom": {"O105": 2.032, "O115": 2.082, "O187": 2.139, "O223": 2.165, "O103": 2.168, "O203": 2.361, "O89": 2.361, "O85": 2.494}, "iao_charge": 1.58, "Hf 4f shift, eV": {"HSE06": 0.32, "r²SCAN": 0.33, "PBEsol": 0.29}, "parts_of_PBEsol's_shift_eV": {"initial_state": 0.29, "final_state": 0.0}}], "with_the_defect": [{"charge": "+2", "net_spin_moment_mu_B": 0, "Fermi levels at which our DFT code's HSE06 has it lowest of the charges that stayed at the defect, in eV over the valence edge of amorphous HfO₂ where that layer comes nearest, in a gap of 5.55 eV": [0.0, 0.63], "place": "5.4 Å into the amorphous HfO₂ from interface 2", "new_bonds_angstrom": {"Hf6–O180": 2.65, "Hf14–O50": 2.12, "Hf35–O98": 2.1, "Hf39–O105": 2.58, "O108–O226": 1.43, "O171–O226": 1.44}, "broken_bonds_angstrom": {"Hf6–O171": 3.38, "Hf11–O69": 3.02, "Hf20–O50": 3.39, "Hf28–O89": 3.04, "Hf34–O98": 2.92}, "atoms_with_a_hole": [{"atom": "O226", "which": "added", "place": "5.4 Å into the amorphous HfO₂ from interface 2", "bonds_angstrom": {"O108": 1.434, "O171": 1.435}, "bond_angles_degrees": [104], "iao_charge": -0.01, "O 1s shift, eV": {"HSE06": 5.03, "r²SCAN": 4.81}}, {"atom": "O89", "which": "3.6 Å from the defect's centre", "place": "3.1 Å into the amorphous HfO₂ from interface 2", "bonds_angstrom": {"Hf26": 1.987, "Hf2": 2.192, "Hf31": 2.24}, "bond_angles_degrees": [89, 111, 148], "iao_charge": -0.78, "O 1s shift, eV": {"HSE06": -0.21, "r²SCAN": -0.2, "PBEsol": -0.2}, "parts_of_PBEsol's_shift_eV": {"initial_state": -0.06, "final_state": -0.14}, "change_eV": {"HSE06": 0.31, "r²SCAN": 0.29, "PBEsol": 0.27}, "parts_of_PBEsol's_change_eV": {"initial_state": 0.21, "final_state": 0.06}}, {"atom": "Hf31", "which": "4.6 Å from the defect's centre", "place": "2.0 Å into the amorphous HfO₂ from interface 2", "bonds_angstrom": {"O105": 2.1, "O115": 2.122, "O187": 2.141, "O223": 2.162, "O103": 2.199, "O89": 2.24, "O203": 2.363, "O85": 2.425}, "iao_charge": 1.59, "Hf 4f shift, eV": {"HSE06": 0.57, "r²SCAN": 0.57, "PBEsol": 0.52}, "parts_of_PBEsol's_shift_eV": {"initial_state": 0.55, "final_state": -0.03}, "change_eV": {"HSE06": 0.25, "r²SCAN": 0.24, "PBEsol": 0.23}, "parts_of_PBEsol's_change_eV": {"initial_state": 0.26, "final_state": -0.03}}], "near_atoms_angstrom": {"O226": [0.0, 0.0, 0.0], "O108": [-0.83, 1.06, 0.49], "O171": [0.96, -0.2, 1.05], "O55": [1.64, -1.41, -1.11], "Hf35": [-0.49, -0.03, 2.52], "O103": [1.3, 2.06, -1.42], "O92": [-1.12, -0.94, -2.43], "O160": [-0.95, -1.99, 1.95], "Hf15": [2.37, 0.42, -1.93], "Hf2": [-0.13, 3.09, -0.4], "O184": [-3.04, -0.92, 0.03], "O120": [1.1, 2.75, 1.3], "Hf18": [2.77, -1.64, 0.63], "O73": [3.31, 0.22, -0.17], "Hf22": [0.31, -2.43, -2.24], "O113": [-1.43, -2.88, -0.89], "Hf7": [-3.11, 1.25, 0.78], "O89": [-1.06, 2.58, -2.32], "Hf31": [0.88, 3.07, -3.33]}, "PBEsol's initial-state changes of the near atoms' lines, with no hole, eV": {"O108 1s": 2.52, "O171 1s": 2.17, "O55 1s": 0.16, "Hf35 4f": 0.33, "O103 1s": 0.16, "O92 1s": 0.24, "O160 1s": 0.03, "Hf15 4f": 0.29, "Hf2 4f": 0.22, "O184 1s": 0.36, "O120 1s": 0.13, "Hf18 4f": 0.37, "O73 1s": 0.2, "Hf22 4f": 0.25, "O113 1s": 0.22, "Hf7 4f": 0.6}}, {"charge": "0", "net_spin_moment_mu_B": 0, "place": "3.4 Å into the amorphous HfO₂ from interface 2", "new_bonds_angstrom": {"Hf2–O226": 2.3, "Hf26–O226": 2.19, "Hf28–O226": 2.42, "O89–O226": 1.45}, "broken_bonds_angstrom": {"Hf2–O105": 3.14, "Hf28–O89": 3.2}, "atoms_with_a_hole": [{"atom": "O226", "which": "added", "place": "3.4 Å into the amorphous HfO₂ from interface 2", "bonds_angstrom": {"O89": 1.448, "Hf26": 2.188, "Hf2": 2.303, "Hf28": 2.421}, "iao_charge": -0.4, "O 1s shift, eV": {"HSE06": 2.4, "r²SCAN": 2.28, "PBEsol": 2.19}, "parts_of_PBEsol's_shift_eV": {"final_state": 0.05}, "size_check_eV": -0.05}, {"atom": "O89", "which": "bonded to the added O", "place": "3.0 Å into the amorphous HfO₂ from interface 2", "bonds_angstrom": {"O226": 1.448, "Hf26": 2.186, "Hf31": 2.269, "Hf2": 2.274}, "iao_charge": -0.41, "O 1s shift, eV": {"HSE06": 2.78, "r²SCAN": 2.7, "PBEsol": 2.63}, "parts_of_PBEsol's_shift_eV": {"initial_state": 2.55, "final_state": 0.08}, "change_eV": {"HSE06": 3.3, "r²SCAN": 3.19, "PBEsol": 3.09}, "parts_of_PBEsol's_change_eV": {"initial_state": 2.82, "final_state": 0.27}, "size_check_eV": -0.03}, {"atom": "Hf31", "which": "3.2 Å from the defect's centre", "place": "2.0 Å into the amorphous HfO₂ from interface 2", "bonds_angstrom": {"O105": 2.04, "O187": 2.123, "O223": 2.197, "O115": 2.209, "O203": 2.214, "O103": 2.225, "O89": 2.269, "O85": 2.336}, "iao_charge": 1.57, "Hf 4f shift, eV": {"HSE06": 0.24, "r²SCAN": 0.24, "PBEsol": 0.2}, "parts_of_PBEsol's_shift_eV": {"initial_state": 0.21, "final_state": -0.01}, "change_eV": {"HSE06": -0.08, "r²SCAN": -0.09, "PBEsol": -0.09}, "parts_of_PBEsol's_change_eV": {"initial_state": -0.07, "final_state": -0.02}, "size_check_eV": 0.02}], "near_atoms_angstrom": {"O226": [0.0, 0.0, 0.0], "O89": [0.34, 1.36, -0.37], "Hf26": [-1.84, 1.17, -0.21], "Hf2": [1.03, 1.05, 1.77], "Hf28": [-0.22, -1.34, -2.0], "O183": [-2.03, -0.53, -1.42], "O115": [1.52, -0.31, -2.03], "O211": [-1.09, 1.52, 1.84], "O103": [2.53, 0.45, 0.56], "O92": [0.11, -2.63, -0.38], "O108": [0.21, -0.63, 2.58], "O202": [-2.9, -0.15, 1.02], "Hf31": [2.38, 1.6, -1.34], "Hf7": [-1.88, -0.45, 2.76], "O178": [-1.75, 2.09, -2.26], "O99": [-1.23, 3.42, -0.14], "O184": [-1.78, -2.68, 1.98]}, "PBEsol's initial-state changes of the near atoms' lines, with no hole, eV": {"O89 1s": 2.82, "Hf26 4f": 0.32, "Hf2 4f": -0.02, "Hf28 4f": -0.02, "O183 1s": -0.01, "O115 1s": -0.1, "O211 1s": -0.09, "O103 1s": 0.11, "O92 1s": 0.01, "O108 1s": 0.01, "O202 1s": -0.06, "Hf31 4f": -0.07, "Hf7 4f": 0.02, "O178 1s": -0.02, "O99 1s": -0.01, "O184 1s": -0.05}}, {"charge": "−2", "net_spin_moment_mu_B": 0, "place": "2.8 Å into the amorphous HfO₂ from interface 2", "new_bonds_angstrom": {"Hf2–O226": 2.59, "Hf12–O203": 2.1, "Hf26–O226": 2.02, "Hf28–O226": 2.25, "Hf29–O89": 2.04, "Hf31–O226": 2.29, "Hf39–O105": 2.1}, "broken_bonds_angstrom": {"Hf2–O105": 3.77, "Hf26–O89": 3.27, "Hf28–O89": 4.58, "Hf29–O105": 4.06, "Hf31–O203": 4.32}, "atoms_with_a_hole": [{"atom": "O226", "which": "added", "place": "2.8 Å into the amorphous HfO₂ from interface 2", "bonds_angstrom": {"Hf26": 2.019, "Hf28": 2.254, "Hf31": 2.286, "Hf2": 2.592}, "iao_charge": -0.82, "O 1s shift, eV": {"HSE06": -1.05, "r²SCAN": -1.01, "PBEsol": -0.96}, "parts_of_PBEsol's_shift_eV": {"initial_state": -0.84, "final_state": -0.12}}, {"atom": "O89", "which": "2.5 Å from the defect's centre", "place": "3.4 Å into the amorphous HfO₂ from interface 2", "bonds_angstrom": {"Hf31": 2.026, "Hf29": 2.045, "Hf2": 2.11}, "bond_angles_degrees": [97, 99, 163], "iao_charge": -0.73, "O 1s shift, eV": {"HSE06": -0.63, "r²SCAN": -0.62, "PBEsol": -0.57}, "parts_of_PBEsol's_shift_eV": {"initial_state": -0.61, "final_state": 0.04}, "change_eV": {"HSE06": -0.11, "r²SCAN": -0.13, "PBEsol": -0.11}, "parts_of_PBEsol's_change_eV": {"initial_state": -0.35, "final_state": 0.24}}, {"atom": "Hf31", "which": "bonded to the added O", "place": "2.1 Å into the amorphous HfO₂ from interface 2", "bonds_angstrom": {"O89": 2.026, "O105": 2.08, "O115": 2.102, "O223": 2.147, "O103": 2.157, "O187": 2.195, "O226": 2.286, "O85": 2.802}, "iao_charge": 1.53, "Hf 4f shift, eV": {"HSE06": -0.56, "r²SCAN": -0.51, "PBEsol": -0.5}, "parts_of_PBEsol's_shift_eV": {"initial_state": -0.55, "final_state": 0.05}, "change_eV": {"HSE06": -0.88, "r²SCAN": -0.84, "PBEsol": -0.79}, "parts_of_PBEsol's_change_eV": {"initial_state": -0.84, "final_state": 0.05}}], "near_atoms_angstrom": {"O226": [0.0, 0.0, 0.0], "Hf26": [-1.87, 0.69, 0.29], "Hf28": [-0.31, -1.74, -1.4], "Hf31": [1.97, 0.92, -0.7], "O115": [1.53, -0.9, -1.65], "O89": [1.04, 2.15, 0.61], "O183": [-2.19, -1.0, -0.89], "Hf2": [1.0, 0.82, 2.25], "O103": [2.35, -0.17, 1.12], "O211": [-1.12, 1.17, 2.37], "O178": [-1.84, 1.64, -1.75], "O92": [0.09, -3.07, 0.17], "O108": [0.19, -0.97, 2.96], "O223": [1.08, 2.08, -2.28], "O202": [-2.85, -0.63, 1.57], "O99": [-1.41, 3.01, 0.41], "O75": [-0.69, -1.09, -3.31]}, "PBEsol's initial-state changes of the near atoms' lines, with no hole, eV": {"Hf26 4f": -0.62, "Hf28 4f": -0.46, "Hf31 4f": -0.84, "O115 1s": -0.52, "O89 1s": -0.35, "O183 1s": -0.43, "Hf2 4f": -0.39, "O103 1s": -0.41, "O211 1s": -0.28, "O178 1s": -0.41, "O92 1s": -0.46, "O108 1s": -0.22, "O223 1s": -0.6, "O202 1s": -0.35, "O99 1s": -0.81, "O75 1s": -0.55}}], "agreement_of_the_functionals_on_the_changes": {"margin": 0.1, "all methods": {"on_each_atom's_sign": {"agree": 5, "disagree": 0, "too_close_to_tell": 1}, "on_each_pair's_order": {"agree": 13, "disagree": 0, "too_close_to_tell": 2}}, "r²SCAN against HSE06": {"on_each_atom's_sign": {"agree": 5, "disagree": 0, "too_close_to_tell": 1}, "on_each_pair's_order": {"agree": 13, "disagree": 0, "too_close_to_tell": 2}, "mean_difference": -0.0217, "mean_absolute_difference_as_percent_of_the_mean_size": 4.3, "mean_absolute_difference_in_changes_between_atoms_as_percent_of_their_mean_size": 3.5}, "PBEsol against HSE06": {"on_each_atom's_sign": {"agree": 5, "disagree": 0, "too_close_to_tell": 1}, "on_each_pair's_order": {"agree": 13, "disagree": 0, "too_close_to_tell": 2}, "mean_difference": -0.0317, "mean_absolute_difference_as_percent_of_the_mean_size": 7.5, "mean_absolute_difference_in_changes_between_atoms_as_percent_of_their_mean_size": 7.2}}, "median minutes for one hole on 32 CPUs, with each functional starting from the last one's orbitals": {"PBEsol": 5.2, "r²SCAN": 5.2, "HSE06": 29.1}, "run_times": ["single points of the ground state in VASP, in PBEsol, then r²SCAN, then HSE06, 4 runs (225 to 226 atoms): 2,423 to 3,747 s each on 32 vCPUs (AMD EPYC, Intel Xeon).", "single points with a core hole in VASP, in PBEsol, then r²SCAN, then HSE06, 20 runs (225 to 226 atoms): 1,686 to 5,924 s each on 32 vCPUs (AMD EPYC, Intel Xeon).", "single points with a core hole and no empty bands in VASP, from PBEsol's ground state, in PBEsol, then r²SCAN (226 atoms): 688 s on 32 vCPUs (Intel Xeon)."]}